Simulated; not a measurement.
{"formula": "SrPbGeS4", "space_group": "P2_1/m", "property": "Bader charges", "method": {"name": "r²SCAN+rVV10, with Bader's analysis of the density", "program": "our DFT code", "known_error": "In our tests on over 100 crystals, our DFT code's and VASP's mean charges of an element differed by 0.01 e in the median, and by about 0.3 e at most, in perchlorates, where our DFT code's match a calculation with all the electrons."}, "notes": ["Sites are numbered by element in the order of the structure's list, and are given only where an element's atoms differ by 0.05 e or more.", "A Bader charge is not an oxidation state: in a salt it's usually smaller, and in an alloy it also counts how the atoms share the space.", "Our own script averages the atoms' charges, and gives any maximum of the density on a bond between two like atoms of a non-metal or metalloid to those atoms.", "The values leave out spin–orbit coupling.", "The remaining notes are on the crystal's structure and ground state.", "The gap in r²SCAN+rVV10 is typically 20 to 30% too narrow, by our tests.", "With spin–orbit coupling a gap in r²SCAN+rVV10 is usually too narrow, so it needn't be nearer the real one than the gap without."], "values": {"mean_charges_e": {"Sr": 1.56, "Pb": 1.18, "Ge": 1.38, "S": -1.03}, "charges_of_unlike_sites_e": {"S1": -1.02, "S2": -1.08, "S3": -1.01}, "mean_basin_volumes_Å3": {"Sr": 18.8, "Pb": 24.3, "Ge": 12.1, "S": 29.3}}, "structure": {"cell": {"a": 6.741, "b": 6.606, "c": 8.149, "beta": 108.02}, "sites": [["Sr", "2e", 0.2309, 0.25, 0.0571], ["Pb", "2e", 0.2468, 0.25, 0.564], ["Ge", "2e", 0.7703, 0.25, 0.2032], ["S", "2e", 0.5834, 0.25, 0.38], ["S", "2e", 0.605, 0.25, 0.9242], ["S", "4f", 0.0039, 0.0049, 0.7354]], "relaxed_in": "r²SCAN+rVV10", "starting_structure": "a calculated one from the Alexandria database"}, "ground_state": {"method": "r²SCAN+rVV10", "program": "our DFT code", "energy_above_hull_meV_per_atom": 20, "magnetic_order": "none"}, "run_times": {"this_property": ["Our DFT code, r²SCAN+rVV10 single point with Bader charges (14 atoms, 120 k-points): 13 s on 16 vCPUs (Intel Xeon)."]}}